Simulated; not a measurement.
{"formula": "NiCo3Se4", "space_group": "P-43m", "property": "magnetocrystalline anisotropy and orbital moments", "method": {"name": "r²SCAN with spin–orbit coupling, in the projected form, by second variation, summed by tetrahedra, without the spins' canting", "program": "dft", "known_error": "On 20 ferromagnetic metals in our tests, given their measured structures and orders, it had the measured easy direction for 16 and the anisotropy constant within a factor of two for 10, but another order can reverse its sign. r²SCAN has no unique form for spins that can tilt. On 60 random magnets with small cells, in the DFT code but with smearing, older PAW data and coarser k-meshes, the spin–orbit part in its multicollinear form, which we trust less, differed from the projected form's by a median of 21%, and had the other sign for 6."}, "notes": ["The anisotropy is for 0 K, and includes the dipolar energy. We haven't tested the orbital moments against measurements.", "The remaining notes are on the crystal's structure and ground state.", "Without a U, r²SCAN can turn an insulating sulfide or selenide with moments into a metal, as r²SCAN did GaV₄S₈ in our tests, though most such metals had no gap in HSE06 either.", "r²SCAN can give a metal moments that are too large, or that the real one lacks, and can choose the wrong order.", "r²SCAN puts the magnetic metals Cr, Fe and Co too low in energy beside many of their compounds, so this crystal's energy above the hull may be too high."], "caution": "Some of these results are doubtful; see the notes after them.", "structure": {"cell": {"a": 5.415}, "sites": [["Ni", "1a", 0, 0, 0], ["Co", "3d", 0.5, 0, 0], ["Se", "4e", 0.2546, 0.2546, 0.2546]], "relaxed_in": "r²SCAN", "starting_structure": "a calculated one from the Alexandria database"}, "values": {"anisotropy_constant_MJ_per_m3": -0.13, "anisotropy_energy_meV_per_magnetic_atom": -0.044, "easy_plane_at_right_angles_to": "c", "direction_is_clear_of_the_k_point_error": true, "orbital_moments_μB": {"spins along c": {"Co": 0.096}, "spins along a": {"Co": 0.099}}}, "ground_state": {"method": "r²SCAN", "program": "dft", "energy_above_hull_meV_per_atom": 73, "magnetic_order": "antiferromagnetic"}, "notes_on_the_results": {"notes": ["In the calculated order, spins are opposed in 2/3 of the Co–Co pairs at 3.83 Å and in 1/3 at 5.41 Å. The real crystal's pattern can be another.", "Spin–orbit coupling is added to the collinear state by second variation. In r²SCAN the spin moments within atomic spheres are Co ±2.12 and ±2.07 μB.", "The spins lie in the plane at right angles to c. Along c they cost 0.044 meV per magnetic atom more, so K = −0.133 MJ/m³, to within about 0.015 from the k-points and how they are summed. The order has less symmetry than the crystal, and this is for the domain whose spins are reversed by the shortest step along c and kept by that along a.", "In meV per magnetic atom, the energy along a less that along c is made of −0.0333 from spin–orbit coupling in second variation with smearing, −0.0098 from removing the smearing and −0.0008 from the dipolar fields between the atoms (without a sample's shape). Half the change in each element's spin–orbit energy is Ni +0.0042, Co −0.2174, Se +0.1831. That splits what two elements cause together equally between them, and would add up to the first part if second order were exact.", "Orbital moments are means over a site's atoms, projected on orthogonalised (Löwdin) atomic orbitals, in second variation, and positive where parallel to the atom's spin.", "The elements' parts nearly cancel, so second variation may be far off a self-consistent result.", "The dipolar part is summed over the spin density of the run without spin–orbit coupling. It leaves out each atom's field on itself, taking an atom to be all the points that lie nearest to it.", "In its projected form, r²SCAN sees the spin density only along the direction that is being tested, so a tilt of the spins away from that direction has no exchange field. Symmetry lets the spins cant when they lie along some of these directions. The projected form leaves out the energy of that canting, which can exceed the whole anisotropy, and reverse its sign.", "The finest k-mesh has 1,024 points. The directions' energies are summed on it by tetrahedra, which have no smearing but converge more slowly with the k-mesh. The density, the spin and orbital moments and the elements' shares have a Gaussian smearing of 0.1 eV. The PAW data and the cutoff, of 561 eV, are the defaults of the DFT code.", "The remaining notes are on the crystal's structure and ground state.", "In its magnetic order, a distortion strains the crystal by up to 2.1% and shifts atoms by up to 0.02 Å, which is averaged out in the structure that is given."]}, "run_times": {"this_property": ["r²SCAN single point (16 atoms, 128 k-points, spin-polarised): 49 s on 8 vCPUs (Intel Xeon).", "NumPy and SciPy, dipolar sum over the spin density: 10 s on 8 vCPUs (Intel Xeon).", "r²SCAN single point with force-theorem magnetic anisotropy, continued from the converged state, 2 runs (16 atoms, 128 k-points, spin-polarised): 2.7 min and 10 min (1,024-point k-mesh for the non-self-consistent bands) on 8 vCPUs (Intel Xeon).", "Together these used 1.8 vCPU-hours."]}}